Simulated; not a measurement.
{"formula": "ZnInGaTe3S", "space_group": "P1", "property": "Bader charges", "method": {"name": "r²SCAN+rVV10, with Bader's analysis of the density", "program": "our DFT code", "known_error": "In our tests on over 100 crystals, our DFT code's and VASP's mean charges of an element differed by 0.01 e in the median, and by about 0.3 e at most, in perchlorates, where our DFT code's match a calculation with all the electrons."}, "notes": ["A Bader charge is not an oxidation state: in a salt it's usually smaller, and in an alloy it also counts how the atoms share the space.", "Our own script averages the atoms' charges, and gives any maximum of the density on a bond between two like atoms of a non-metal or metalloid to those atoms.", "The values leave out spin–orbit coupling.", "The remaining notes are on the crystal's structure and ground state.", "The gap in r²SCAN+rVV10 is typically 20 to 30% too narrow, by our tests.", "With spin–orbit coupling a gap in r²SCAN+rVV10 is usually too narrow, so it needn't be nearer the real one than the gap without."], "values": {"mean_charges_e": {"Zn": 0.67, "In": 0.94, "Ga": 0.85, "Te": -0.52, "S": -0.91}, "mean_basin_volumes_Å3": {"Zn": 16.2, "In": 22.8, "Ga": 16.6, "Te": 40.2, "S": 30.5}}, "structure": {"cell": {"a": 5.995, "b": 6.001, "c": 7.109, "alpha": 113.42, "beta": 114.85, "gamma": 91.76}, "sites": [["Zn", "1a", 0, 0, 0], ["In", "1a", 0.4643, 0.4659, 0.9935], ["Ga", "1a", 0.6971, 0.2379, 0.473], ["Te", "1a", 0.0894, 0.6189, 0.7099], ["Te", "1a", 0.581, 0.062, 0.7119], ["Te", "1a", 0.8795, 0.8778, 0.2706], ["S", "1a", 0.3517, 0.3422, 0.2478]], "relaxed_in": "r²SCAN+rVV10", "starting_structure": "a calculated one from the Open Quantum Materials Database"}, "ground_state": {"method": "r²SCAN+rVV10", "program": "our DFT code", "energy_above_hull_meV_per_atom": 39, "magnetic_order": "none"}, "run_times": {"this_property": ["Our DFT code, r²SCAN+rVV10 single point with Bader charges (7 atoms, 210 k-points): 19 s on 16 vCPUs (AMD EPYC)."]}}